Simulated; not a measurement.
{"formula": "Cr0.5Ni0.5Si", "space_group": "P2_13", "property": "random alloy", "of": {"alloy": "Cr1-xNixSi", "x": 0.5}, "method": {"name": "r²SCAN on a special quasirandom cell of 64 atoms, at 0 K and without the entropy of mixing", "program": "The DFT code, and icet 4.0 for the arrangement", "known_error": "We have no test on such alloys, and in our tests on eight alloys of two metals, the mixing energy missed the measured or fitted one by 17 meV per atom on average, and by 48 in Cu–Au."}, "notes": ["In our tests on metals, r²SCAN made strong magnets' moments 14% too large on average, and gave moments to many that have no magnetic order, which can also shift a mixing energy.", "The distances are means over each shared site's 13 nearest atoms.", "r²SCAN puts the magnetic metals Cr, Fe and Co too low in energy beside many of their compounds, so one that has been made can seem unstable, most of all where that element is among its competing phases. In our tests, the formation energies of CoSb, Co₂P, Zr₂Co, HfCo₂, FeGe, FeSi and Cr₃Si lay about 0.1 to 0.2 eV per atom above measured ones, but those of Pt's alloys with Cr or Fe (CrPt₃, FePt, FePt₃ and Fe₃Pt) lay about as far below."], "values": {"mixing_energy_meV_per_atom": -10.9, "interaction_parameter_eV_per_shared_site": -0.087, "formation_energy_eV_per_atom": -0.279, "net_spin_moment_μB_per_atom": 0.13, "mean_sizes_of_spin_moments_in_atomic_spheres_μB": {"Ni": 0.06, "Cr": 0.95}, "density_g_per_cm3": 5.98, "volume_Å3_per_atom": 11.59, "volume_above_vegards_law_percent": -1.1, "mean_nearest_neighbour_distances_Å": {"Cr–Cr": 2.77, "Cr–Ni": 2.8, "Cr–Si": 2.44, "Ni–Ni": 2.75, "Ni–Si": 2.42}}, "structure": {"cell": {"a": 4.526}, "sites": [[{"Cr": 0.5, "Ni": 0.5}, "4a", 0.1091, 0.1091, 0.1091], ["Si", "4a", 0.4049, 0.4049, 0.4049]], "relaxed_in": "r²SCAN", "starting_structure": "one between the relaxed CrSi and NiSi, both begun in the structure of CrSi, which is a measured one from the Crystallography Open Database"}, "ground_state": {"method": "r²SCAN", "program": "dft", "energy_above_hull_meV_per_atom": 100}, "notes_on_the_results": {"notes": ["Among measured and predicted phases the hull is of CrSi2 (I4/mmm), CrNiSi (Pnma) and NiSi (Pnma), and lies 111 meV per atom below the end members in this structure, from which the mixing energy is taken.", "The mixing energy takes the end members on the cell's own k-points, and would be −10.9 meV per atom with them on their usual meshes. In our tests on small cells of metals, the k-points left errors of up to 4 meV per atom in the mixing energy.", "The cell's spins were started in the ferrimagnetic order that was found for CrSi. No other start was tried, so a lower state may exist, and a real alloy's spins may be disordered. The mixing energy is taken from each end member's own lowest state, which for NiSi has no moments.", "Of its spins, 3 of the 15 on Cr ended against the net moment, and 5 of the 15 on Cr had turned over.", "The structure is the supercell's average, in CrSi's symmetry, and the atoms lie up to 0.13 Å from its sites. A learned potential took the relaxation's first steps, and DFT finished it.", "The formation energy is relative to ferromagnetic fcc Ni, antiferromagnetic bcc Cr and diamond Si.", "The CrSi₂ on the hull lies 21 meV per atom below a measured form, which is in space group P6_422 (COD 1532201)."]}, "run_times": {"this_property": ["r²SCAN single point, 20 runs: from 6 s (8 atoms, 5×5×5 k-mesh, spin-polarised) to 39 s (16 atoms, 216 k-points, spin-polarised, light settings) on 4 vCPUs, summing to 7.3 min.", "r²SCAN single point, 2 runs (spin-polarised): 19 s (16 atoms, 448 k-points) and 21 s (8 atoms, 1,024 k-points) on 16 vCPUs (Intel Xeon).", "r²SCAN single point, 2 runs (16 atoms, 512 k-points, spin-polarised): 4 s each on one H100 GPU.", "r²SCAN relaxation, 4 runs (spin-polarised): from 21 s to 83 s (both of those: 8 atoms, 432 k-points, 6 steps) on 4 vCPUs, summing to 3.6 min.", "r²SCAN relaxation (16 atoms, 196 k-points, spin-polarised, 7 steps): 5 s on one H100 GPU.", "r²SCAN relaxation, 3 runs (spin-polarised): from 34 s (8 atoms, 432 k-points, 7 steps) to 1.8 min (16 atoms, 196 k-points, 7 steps) on 16 vCPUs, summing to 3.0 min.", "r²SCAN single point with band energies (8 atoms, 1,024 k-points, bands at 342 k-points, spin-polarised): 56 s on 4 vCPUs (AMD EPYC 9R45).", "The learned potential PET-OMat, first guess at the structure, which DFT may not use (8 atoms): 8 s on 4 vCPUs (AMD EPYC).", "r²SCAN single point, 5 runs (8 atoms): from 6 s (5×5×5 k-mesh, spin-polarised) to 14 s (500 k-points, spin-polarised, light settings) on 4 vCPUs (AMD EPYC), summing to 50 s.", "r²SCAN single point, 3 runs: from 18 s (8 atoms, 1,200 k-points) to 7.9 min (64 atoms, 150 k-points, spin-polarised) on 16 vCPUs (AMD EPYC), summing to 8.8 min.", "r²SCAN relaxation (8 atoms, 432 k-points, 6 steps): 12 s on 4 vCPUs (AMD EPYC).", "r²SCAN relaxation (64 atoms, 4×4×4 k-mesh, spin-polarised, 5 steps): 12 min on 16 vCPUs (AMD EPYC).", "r²SCAN single point with band energies (8 atoms, 500 k-points, bands at 162 k-points): 16 s on 4 vCPUs (AMD EPYC).", "The learned potential PET-OMat, relaxations of the shaken end members, with the choice of their supercell (64 atoms): 23 s on 4 vCPUs (AMD EPYC).", "icet and the learned potential PET-OMat, search for a special quasirandom structure, and its relaxation to start DFT from (64 atoms): 26 s on 4 vCPUs (AMD EPYC).", "r²SCAN relaxation, unconverged (64 atoms, 4×4×4 k-mesh, spin-polarised, 6 steps): 25 min on 16 vCPUs (AMD EPYC).", "Together these used 14 vCPU-hours and 13 s of an H100.", "Its runs, timed or not, include those on its pure end members."]}}